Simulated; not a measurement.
{"formula": "V2ReRu", "space_group": "P4/mmm", "property": "magnetic ground state among collinear orders", "method": {"name": "r²SCAN", "program": "dft", "known_error": "On metals of V to Ni other than oxides and halides in our tests, it told rightly whether a magnet has a net moment or is an antiferromagnet in 82 of 96, made strong magnets' net moments 14% too large on average, and gave moments to 13 of 22 that have no magnetic order. Its competing phases and elements may have used any of our builds. Put on one zero, their energies agreed within 0.13 meV per atom in nine of ten, but about one magnetic run in fifty ended in another state."}, "notes": ["The moments are spins alone, and a site's is that within a sphere whose radius is about 0.4 of its atom's shortest bond.", "The values with spin–orbit coupling rest on a further run, with no atom moved and the spins started along c. All the others leave it out.", "The polarisation is averaged over about 0.1 eV.", "Moments that are too large can reverse the polarisation's sign, as they do in iron.", "In our tests r²SCAN made most magnetic metals' net moments too large, a few by over half. A weak moment can be several times too large, and even a large one may not be real."], "caution": "Some of these results are doubtful; see the notes after them.", "values": {"magnetic_order": "ferromagnetic", "kind_of_order_is_decided_in_this_method": false, "net_moment_μB_per_formula_unit": 0.64, "magnetisation_T": 0.14, "site_moments_μB": {"V": 0.43, "Re": -0.19, "Ru": -0.08}, "spin_polarisation_at_fermi_level_percent": 56, "with_spin_orbit": {"sizes_of_spin_moments_μB": {"V": 0.41, "Re": 0.18}, "net_spin_moment_μB_per_formula_unit": 0.62}, "without_it_on_the_same_k_points": {"sizes_of_spin_moments_μB": {"V": 0.42, "Re": 0.19}, "net_spin_moment_μB_per_formula_unit": 0.62}, "list_of_orders": [{"order": "parallel spins", "energy_meV_per_magnetic_atom": 0}, {"order": "no moments", "energy_meV_per_magnetic_atom": 2.1}]}, "structure": {"cell": {"a": 3.005, "c": 6.025}, "sites": [["V", "2g", 0, 0, 0.247], ["Re", "1c", 0.5, 0.5, 0], ["Ru", "1d", 0.5, 0.5, 0.5]], "relaxed_in": "r²SCAN", "starting_structure": "a calculated one from the Open Quantum Materials Database"}, "ground_state": {"method": "r²SCAN", "program": "dft", "energy_above_hull_meV_per_atom": 5}, "notes_on_the_results": {"notes": ["By their coarse meshes of k-points, the list's energies can be several meV off.", "The magnetic order is undecided, since the lowest states are too close to rank with confidence. One of them has no moments, and the values are for another. DFT often gives a metal weak moments that the real one lacks, so this one's may not be real.", "This is the lowest state found from 14 collinear starts. The list's distances and energies, per V, are from rougher runs with fewer k-points, on the structure relaxed from parallel spins. With the two compared states relaxed and with the full k-points, the best other state lies 3.6 meV per V higher."]}}